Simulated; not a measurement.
{"formula": "Ca2Fe2O5", "space_group": "Fmmm", "property": "refractive index and optical absorption", "method": {"name": "r²SCAN+U by independent particles, moved to HSE06's gap, without excitons, local fields, phonons or spin–orbit coupling", "program": "dft", "known_error": "We have no test on magnets, and in our tests on 54 other crystals with direct gaps over 1.2 eV, it missed the refractive index measured below the gap by 3% on average."}, "notes": ["In a magnet one shift for all transitions is crude, and those within an ion's own shell, which colour many such crystals, are missing.", "The onsets share the error of HSE06's gap. In our tests on 44 magnetic insulators of 3d metals, HSE06 missed the measured gap, mostly an edge of absorption, by 0.7 eV on average, and was usually too wide.", "The remaining notes are on the crystal's structure and ground state.", "In our tests on oxides, the gap in r²SCAN with a U missed measured ones by 0.5 eV on average, and was about as often too wide as too narrow.", "r²SCAN+U can choose the wrong magnetic order, or give one to a crystal that really has none."], "values": {"refractive_index_at_long_wavelengths": 2.02, "electronic_permittivity": 4.09, "refractive_index_at_589_nm": 2.09, "refractive_index_at_589_nm_by_polarisation": {"along a": 2.12, "along b": 2.03, "along c": 2.13}, "birefringence_at_long_wavelengths": 0.08, "birefringence_at_589_nm": 0.093, "abbe_number": 19, "onset_of_direct_absorption_at_1_per_μm_eV": 3.62, "onset_above_band_gap_eV": 0.63, "onset_of_direct_absorption_at_10_per_μm_eV": 4.19, "direct_absorption_at_589_nm_per_μm": 0, "efficiency_of_an_ideal_solar_cell_0.5_μm_thick_by_direct_absorption_percent": 0.9}, "structure": {"cell": {"a": 7.761, "b": 7.921, "c": 14.671}, "sites": [["Ca", "16m", 0, 0.2218, 0.1441], ["Fe", "8d", 0.25, 0, 0.25], ["Fe", "8g", 0.3177, 0, 0], ["O", "8f", 0.25, 0.25, 0.25], ["O", "8h", 0, 0.3304, 0], ["O", "8i", 0, 0, 0.2704], ["O", "16n", 0.2011, 0, 0.1093]], "relaxed_in": "r²SCAN+U (U = 2.5 eV on Fe)", "starting_structure": "a calculated one from the Materials Project"}, "ground_state": {"method": "r²SCAN+U", "program": "dft", "energy_above_hull_meV_per_atom": 18, "magnetic_order": "antiferromagnetic"}, "notes_on_the_results": {"notes": ["Every transition is moved up by 1.05 eV, which makes the least direct gap 3.19 eV, as in HSE06. The band gap in HSE06 is 2.99 eV, and without phonons nothing is absorbed between the two.", "The transition across r²SCAN+U's least direct gap is forbidden or nearly so: its Kane energy 2|p|²/m is under 0.01 eV. The first transition at that point whose mean Kane energy is 1 eV or more lies 1.82 eV higher.", "Direct absorption that is under 1 per μm, but can still matter in a thick piece, begins at the least direct gap of 3.19 eV.", "Some polarisation reaches 1 per μm at 3.59 eV, and at 3.89 eV all of them do, a spread of 0.30 eV. By axis, it is first reached at 3.59 eV along a, 3.63 eV along b and 3.89 eV along c.", "Up to 10 eV, the mean ε₂, smoothed by 0.1 eV, has a peak of 6.5 at 5.3 eV.", "Sunlight (AM1.5G) offers 1.9 mA/cm² above the band gap of 2.99 eV, of which a film 500 nm thick on a mirror, with no reflection at its front, absorbs 0.4 by direct transitions. With only the radiative loss of a perfect absorber with that gap, a film's efficiency would be 0.9%.", "The remaining notes are on the crystal's structure and ground state.", "The crystal's relaxation began in space group C2/m with 18 atoms in the primitive cell, and ended within 0.03 Å of the higher symmetry of space group Fmmm.", "The crystal lies 18 meV per atom above another structure of this formula, a measured one (COD 7229416) in space group Pnma."]}, "run_times": {"this_property": ["HSE06 single point with band energies (36 atoms, 16 k-points, bands at 3 k-points, spin-polarised): 55 s on 16 vCPUs (AMD EPYC).", "r²SCAN+U single point with independent-particle optics (36 atoms, 100 k-points, 50-point k-mesh for the optics, 344 bands, k·p interpolation between the k-points, spin-polarised): 4.7 min on 16 vCPUs (Intel Xeon).", "r²SCAN+U single point with independent-particle optics (36 atoms, 100 k-points, 1 k-point for the optics, 130 empty bands, spin-polarised): 2.6 min on 16 vCPUs (Intel Xeon).", "Together these used 2.2 vCPU-hours."]}}